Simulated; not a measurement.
{"formula": "BaSrTi2O6", "space_group": "I4mm", "property": "surface energy and band edges", "of": {"face": "(1 0 0)", "termination": "half a plane of O, with BaSrTi2O2 at 1.39 Å beneath it as cut"}, "method": {"name": "r²SCAN on a slab, with HSE06 for the band edges that are marked so", "program": "dft", "known_error": "In our tests on ten faces, ionisation energies were on average 0.4 eV off in HSE06 and 0.8 in r²SCAN, and up to 1.1 and 1.7 too low (MgO), and seven faces' affinities 0.3 and 0.4 eV off on average, and up to 0.9 and 1.2; the surface energy is untested."}, "notes": ["The cut leaves half of one plane on each side, and a face that ends in a whole plane can have very different values.", "The cut breaks 13.4 Ba–O (2.77 to 2.86 Å), 13.4 Sr–O (2.72 to 2.90 Å) and 8.9 Ti–O (1.98 Å) bonds per nm², for the two new faces together.", "The slab is bare and stoichiometric. A learned potential (PET-OMat) chose its cut and starting positions, from which r²SCAN relaxed it, with its middle held. A reconstruction may have been missed.", "The remaining notes are on the crystal's structure and ground state.", "The gap in r²SCAN is typically 20 to 30% too narrow, by our tests."], "caution": "Some of these results are doubtful; see the notes after them.", "values": {"surface_energy_J_per_m2": 1.22, "ionisation_energy_eV": 6.22, "electron_affinity_eV": 3.97, "ionisation_energy_hse06_eV": 6.93, "electron_affinity_hse06_eV": 3.59, "gap_at_face_eV": 2.26, "tensile_surface_stress_averaged_over_directions_N_per_m": 0.2, "outer_atoms_move_out_from_slab_middle_A": {"O": -0.29}}, "structure": {"cell": {"a": 5.574, "c": 8.021}, "sites": [["Ba", "2a", 0, 0, 0], ["Sr", "2a", 0, 0, 0.4944], ["Ti", "4b", 0, 0.5, 0.2428], ["O", "4b", 0, 0.5, 0.0125], ["O", "8c", 0.2489, 0.2489, 0.2593]], "relaxed_in": "r²SCAN", "starting_structure": "an ordered model of a disordered alloy, made by putting other elements into a structure from the Materials Project or the Crystallography Open Database and relaxing it with the learned potential PET-OMat", "slab": {"atoms": 60, "thickness_A": 16.7, "surface_cell": {"a": 5.57, "b": 8.02, "gamma": 90.0}}}, "ground_state": {"method": "r²SCAN", "program": "dft", "energy_above_hull_meV_per_atom": 10, "magnetic_order": "none"}, "notes_on_the_results": {"notes": ["The surface stress isn't converged with thickness: a thinner slab gives -0.2 N/m."]}, "run_times": {"this_property": ["The learned potential PET-OMat, first guess at the structure, which DFT may not use (10 atoms): 9 s on 4 vCPUs (Intel Xeon).", "The learned potential PET-OMat, screening and relaxations of candidate slabs, 4 runs (at most 128 atoms): from 44 s (1 face) to 7.4 min (12 faces) on 16 vCPUs (AMD EPYC), summing to 11 min.", "r²SCAN single point, 10 runs: from 20 s (50 atoms, 16 k-points, cell with vacuum) to 3.0 min (60 atoms, 70 k-points, cell with vacuum) on 16 vCPUs (AMD EPYC), summing to 10 min.", "r²SCAN single point, 7 runs: from 9 s (10 atoms, 112 k-points) to 39 s (40 atoms, 6 k-points, cell with vacuum) on 4 vCPUs (AMD EPYC), summing to 2.4 min.", "r²SCAN relaxation in a fixed cell, 4 runs (cell with vacuum): from 11 s (30 atoms, 9 k-points, 6 steps) to 32 s (60 atoms, 6 k-points, 8 steps) on 16 vCPUs (AMD EPYC), summing to 1.7 min.", "r²SCAN single point with band energies, 2 runs (cell with vacuum): 54 s (60 atoms, 12 k-points, bands at 22 k-points) and 55 s (50 atoms, 16 k-points, bands at 24 k-points) on 16 vCPUs (AMD EPYC).", "r²SCAN single point with band energies (10 atoms, 75 k-points, bands at 1 k-point): 5 s on 4 vCPUs (AMD EPYC).", "HSE06 single point with band energies (10 atoms, 75 k-points, bands at 2 k-points): 18 s on 16 vCPUs (AMD EPYC).", "HSE06 single point, 2 runs (cell with vacuum): 3.4 min (30 atoms, 9 k-points) and 9.2 min (40 atoms, 6 k-points) on 16 vCPUs (AMD EPYC).", "Together these used 10 vCPU-hours.", "These runs were for 4 cuts of its faces together."]}}